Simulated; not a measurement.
{"formula": "C6H12MgO14P2", "space_group": "P-1", "property": "electric field gradients and quadrupole couplings", "method": {"name": "r²SCAN+rVV10", "program": "dft", "known_error": "In our tests on 74 crystals, 83 quadrupole couplings of various elements lay typically 10% from the measured ones, and within 25% four times in five, though small ones can be far off."}, "notes": ["The gradients are for atoms at rest. Vzz is the tensor's principal value of largest size. A coupling is the size of eQVzz/h, for the isotope's tabulated quadrupole moment Q (Stone, IAEA, INDC(NDS)-0833, 2021). A site's number counts its element's sites in the structure's order.", "Our tests had no ²H. Where water or a CH₃, NH₃ or NH₄ group turns, a measured coupling is an average, and can be far smaller.", "The remaining notes are on the crystal's structure and ground state.", "The gap in r²SCAN+rVV10 is typically 20 to 30% too narrow, by our tests."], "caution": "Some of these results are doubtful; see the notes after them.", "values": {"sites": {"Mg": {"Vzz_1e21_V_per_m2": 1.03, "asymmetry": 0.47, "Vzz_axis": "towards a neighbouring O", "isotope": "25Mg", "quadrupole_coupling_size_MHz": 4.95, "highest_NQR_line_MHz": 1.43}, "H1": {"Vzz_1e21_V_per_m2": 2.9, "asymmetry": 0.05, "isotope": "2H", "quadrupole_coupling_size_MHz": 0.2, "highest_NQR_line_MHz": 0.153}, "H2": {"Vzz_1e21_V_per_m2": 3.89, "asymmetry": 0.09, "isotope": "2H", "quadrupole_coupling_size_MHz": 0.269, "highest_NQR_line_MHz": 0.208}, "H3": {"Vzz_1e21_V_per_m2": 2.97, "asymmetry": 0.05, "isotope": "2H", "quadrupole_coupling_size_MHz": 0.205, "highest_NQR_line_MHz": 0.157}, "H4": {"Vzz_1e21_V_per_m2": 2.81, "asymmetry": 0.12, "isotope": "2H", "quadrupole_coupling_size_MHz": 0.194, "highest_NQR_line_MHz": 0.151}, "H5": {"Vzz_1e21_V_per_m2": 2.37, "asymmetry": 0.15, "isotope": "2H", "quadrupole_coupling_size_MHz": 0.164, "highest_NQR_line_MHz": 0.129}, "H6": {"Vzz_1e21_V_per_m2": 2.81, "asymmetry": 0.15, "isotope": "2H", "quadrupole_coupling_size_MHz": 0.194, "highest_NQR_line_MHz": 0.153}, "C1": {"Vzz_1e21_V_per_m2": -3.09, "asymmetry": 0.86}, "C2": {"Vzz_1e21_V_per_m2": 3.2, "asymmetry": 0.19}, "C3": {"Vzz_1e21_V_per_m2": 3.61, "asymmetry": 0.78}, "P": {"Vzz_1e21_V_per_m2": -5.52, "asymmetry": 0.89}, "O1": {"Vzz_1e21_V_per_m2": 15.7, "asymmetry": 0.47, "isotope": "17O", "quadrupole_coupling_size_MHz": 9.71, "highest_NQR_line_MHz": 2.8}, "O2": {"Vzz_1e21_V_per_m2": 8.66, "asymmetry": 0.13, "isotope": "17O", "quadrupole_coupling_size_MHz": 5.36, "highest_NQR_line_MHz": 1.6}, "O3": {"Vzz_1e21_V_per_m2": 8.44, "asymmetry": 0.26, "isotope": "17O", "quadrupole_coupling_size_MHz": 5.22, "highest_NQR_line_MHz": 1.55}, "O4": {"Vzz_1e21_V_per_m2": -12.3, "asymmetry": 0.88, "isotope": "17O", "quadrupole_coupling_size_MHz": 7.63, "highest_NQR_line_MHz": 2.06}, "O5": {"Vzz_1e21_V_per_m2": 12.2, "asymmetry": 0.2, "isotope": "17O", "quadrupole_coupling_size_MHz": 7.56, "highest_NQR_line_MHz": 2.25}, "O6": {"Vzz_1e21_V_per_m2": -13.3, "asymmetry": 0.41, "isotope": "17O", "quadrupole_coupling_size_MHz": 8.25, "highest_NQR_line_MHz": 2.4}, "O7": {"Vzz_1e21_V_per_m2": 12.0, "asymmetry": 0.69, "isotope": "17O", "quadrupole_coupling_size_MHz": 7.41, "highest_NQR_line_MHz": 2.06}}}, "structure": {"cell": {"a": 5.046, "b": 5.302, "c": 11.8, "alpha": 87.04, "beta": 88.69, "gamma": 86.47}, "sites": [["Mg", "1a", 0, 0, 0], ["H", "2i", 0.0604, 0.9954, 0.4005], ["H", "2i", 0.2127, 0.1545, 0.7996], ["H", "2i", 0.3022, 0.0626, 0.2839], ["H", "2i", 0.3783, 0.7563, 0.8361], ["H", "2i", 0.4515, 0.3053, 0.5551], ["H", "2i", 0.4408, 0.1263, 0.8883], ["C", "2i", -0.0195, 0.6417, 0.6744], ["C", "2i", 0.1358, 0.1261, 0.3364], ["C", "2i", 0.209, 0.5689, 0.5989], ["P", "2i", 0.2663, 0.4928, 0.1354], ["O", "2i", 0.0879, 0.5482, 0.2494], ["O", "2i", 0.1576, 0.2845, 0.0755], ["O", "2i", 0.2747, 0.7527, 0.0784], ["O", "2i", 0.2794, 0.0471, 0.8632], ["O", "2i", 0.2979, 0.3313, 0.6106], ["O", "2i", 0.3009, 0.7243, 0.5302], ["O", "2i", 0.4486, 0.5823, 0.8188]], "relaxed_in": "r²SCAN+rVV10", "starting_structure": "a measured one from the Crystallography Open Database"}, "ground_state": {"method": "r²SCAN+rVV10", "program": "dft", "energy_above_hull_meV_per_atom": 132, "magnetic_order": "none"}, "notes_on_the_results": {"notes": ["Where the asymmetry is near 1, Vzz's sign and axis say little.", "The remaining notes are on the crystal's structure and ground state.", "Its volume ends 6% smaller than in the measured structure from which it began. The calculation leaves out thermal and zero-point expansion."]}, "run_times": {"this_property": ["r²SCAN+rVV10 single point with electric field gradients (35 atoms, 128 k-points): 17 s on 16 vCPUs (AMD EPYC)."]}}